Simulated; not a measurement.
{"formula": "C", "crystal": "diamond", "space_group": "Fd-3m", "property": "how much a point defect lowers the lattice thermal conductivity", "of": {"defect": "Sn on C's site", "site": "8a (0.125, 0.125, 0.125)", "charge": 0, "unpaired_electrons": 0, "guest's_distance_from_that_site_in_r²SCAN_Å": 0.0, "masses_amu": {"Sn": 118.7, "C": 12.0}, "1e20_per_cm3_as_percent_of_the_atoms": 0.056}, "series": ["Defects on C's site in diamond, at a charge of 0, as scatterers of heat", "Sn on C's site in diamond, at each charge, as a scatterer of heat", "Sn on C's site in different crystals, at a charge of 0, as a scatterer of heat"], "method": {"programs": "VASP 6.6.1 for the forces, phono3py 4.13 for three-phonon scattering and the Boltzmann equation, FourPhonon 1.3 for four-phonon scattering, and our own scripts for the sum over the three lowest branches, isotope scattering (by Tamura's formula), relaxations, force constants and T-matrix", "steps": ["The defect's spin and starting structure were taken from a separate search of ours in VASP, among several structures.", "It was relaxed in r²SCAN in supercells of 64 and 216 sites, and from r²SCAN's structure in HSE06 and in PBEsol in 64, each at that method's own lattice constants. Since one k-point can distort a defect in the small supercell, r²SCAN relaxed it there with 4 symmetric ones, and the force that one alone then leaves was taken out of the other two methods' relaxations. Its distances and stretching constants are given for the large supercell in r²SCAN, and for the small one in the other two.", "In each of those, force constants were calculated for the guest and its first neighbours, and for any far-moved or spin-bearing atoms and their neighbours, by moves of ±0.02 Å, with symmetry used for equivalent atoms. In r²SCAN's small supercell that was done for the nearest 17 atoms, out to about the second neighbours, and every method takes the outer ones' part from there. HSE06 and PBEsol take the change from the small supercell to the large one from r²SCAN. Further out, to about 7 Å, the change in the force constants comes from the defect's strain and the pure crystal's third-order constants.", "Each phonon's rate of scattering is the T-matrix's, which holds to all orders for one defect in an endless crystal (after Mingo and others, 2010). It's averaged over the defect's orientations, multiplied by the concentration, and added to the phonon's other rates. A rate that is given for a frequency is a weighted mean over the phonons within about 12% of it, each scaled to it as the fourth power (or within about 20% and as the square, for the pure crystal's). So near a sharp resonance it can be far from the rate at that very frequency. Mass and bonds interfere, so their separate parts don't add up to the whole. A resonance here is a frequency at which one scattering channel's phase shift rises through an odd multiple of π/2, where that channel scatters as strongly as it can. It may be sharp or very broad, and is counted only if the shift goes on by at least 0.1π before it falls back. The shifts are found with the crystal's spectrum smoothed over about 0.2% of its highest frequency, so a resonance that needs a sharper feature of that spectrum, such as a flat band's edge, isn't counted. In 200 tests on coarser grids of frequencies and wavevectors, 96% gave the same result within 3%. In the others the lowest resonance moved by up to 60%, or was found on only one grid.", "The pure crystal was relaxed in each method, at 0 K and with no thermal expansion. HSE06's was relaxed in r²SCAN with the hybrid's change in the forces and stress added, as found in a supercell of 64 atoms.", "Its harmonic force constants come from moving each atom by ±0.02 Å, in r²SCAN in a supercell of 216 atoms. HSE06's and PBEsol's are those, plus the method's own difference from r²SCAN in 64 atoms. Each supercell has one k-point, away from Γ, and a cutoff of 420 eV.", "Its third- and fourth-order constants were fitted to the forces in small, randomly shaken supercells, in r²SCAN and in PBEsol. HSE06 has no fit of its own. It takes r²SCAN's, with the third order multiplied by 1.06, the ratio of the two methods' cubic forces in one shaken supercell.", "The conductivity is the lattice's alone, with three-phonon, four-phonon and natural isotope scattering, and is a mean over directions unless one is named. Relaxation times were summed over a mesh of 29,791 wavevectors, except in the three lowest branches, which our own script summed over 6,000 distinct ones that crowd towards Γ. There the three- and four-phonon rates are interpolated, with the three-phonon ones near Γ calculated on meshes two and four times as fine. For longer waves than were calculated, both are taken to fall as the square of the frequency. What the full solution of the Boltzmann equation adds to the relaxation times' result was taken from a mesh of 9,261 wavevectors, and the tunnelling between branches was added."], "known_error": "This method missed our pass mark against measurements at 300 K. For 11 impurities that give few free carriers, r²SCAN's added thermal resistivity is typically off by a factor of 1.6, either way, where the mark was 1.5. The worst three are off by 2.5 to 3, and the conductivity itself typically by 22%. Of 21 pairs of their samples that differ clearly, 15 are in the right order. A twelfth impurity gave no result. The change in the force constants is cut off beyond the nearest atoms, in every method alike. Against r²SCAN's own forces for a frozen sound wave, on ten dopants, that put the bonds' part of the scattering off by about 10% in the middle of the acoustic band, and by a typical factor of 1.5 (2.7 at worst) at the lowest frequencies tested, either way. Against published calculations of 12 defects, r²SCAN's added resistivity is within 40% for nine. For three shallow dopants it's about two to four times smaller than theirs, which we haven't explained."}, "results": {"r²SCAN": {"mean_conductivity_at_300_K_W_per_m_K": {"pure": 2250, "1e17 per cm³": 2220, "1e18 per cm³": 2050, "1e19 per cm³": 1370, "1e20 per cm³": 445, "1e21 per cm³": 107}, "defects_per_cm3_that_lower_it_by": {"a tenth": 1.1e+18, "half": 1.7e+19}, "with_1e20_defects_per_cm3": {"fall_at_300_K_percent": 80, "added_thermal_resistivity_at_300_K_m_K_per_kW": 1.8, "conductivity_at_300_K_with_part_of_the_scattering_W_per_m_K": {"the change of mass alone": 513, "the change of the bonds alone": 812}, "other_conductivities_W_per_m_K": {"at 200 K": {"pure": 4770, "with_defects": 573}, "at 400 K": {"pure": 1540, "with_defects": 424}, "at 600 K": {"pure": 964, "with_defects": 387}, "with boundaries that limit free paths to 20 nm, at 300 K": {"pure": 77.9, "with_defects": 61.5}, "with boundaries that limit free paths to 100 nm, at 300 K": {"pure": 314, "with_defects": 161}, "with boundaries that limit free paths to 1000 nm, at 300 K": {"pure": 1220, "with_defects": 286}}, "below_which_half_of_the_heat_is_carried_by_relaxation_times_at_300_K": {"frequency_THz": {"pure": 14}, "free_path_nm": {"pure": 500}}, "mean_scattering_rates_of_phonons_at_300_K_per_ns": {"4 THz": {"by_the_defects": 9.0, "by_their_mass_alone": 6.2, "by_their_bonds_alone": 0.2, "in_the_pure_crystal": 4.3}, "6 THz": {"by_the_defects": 690, "by_their_mass_alone": 110, "by_their_bonds_alone": 1.1, "in_the_pure_crystal": 8.7}, "8 THz": {"by_the_defects": 210, "by_their_mass_alone": 920, "by_their_bonds_alone": 4.1, "in_the_pure_crystal": 13}, "12 THz": {"by_the_defects": 71, "by_their_mass_alone": 110, "by_their_bonds_alone": 36, "in_the_pure_crystal": 19}, "16 THz": {"by_the_defects": 120, "by_their_mass_alone": 60, "by_their_bonds_alone": 180, "in_the_pure_crystal": 21}, "24 THz": {"by_the_defects": 110, "by_their_mass_alone": 76, "by_their_bonds_alone": 100, "in_the_pure_crystal": 40}}}, "lowest_resonance": {"frequency_THz": 6.5}, "the_guest's_neighbours": [{"to": "4 C", "distance_Å": 1.88, "stretching_constant_eV_per_Å2": 32.7}], "C's_neighbours_in_the_pure_crystal": [{"to": "4 C", "distance_Å": 1.54, "stretching_constant_eV_per_Å2": 13.8}], "principal_stiffnesses_against_moving_that_atom_alone_eV_per_Å2": {"Sn": [53.8, 53.8, 53.8], "C in the pure crystal": [46.2, 46.2, 46.2]}}, "HSE06": {"mean_conductivity_at_300_K_W_per_m_K": {"pure": 2510, "1e17 per cm³": 2470, "1e18 per cm³": 2270, "1e19 per cm³": 1510, "1e20 per cm³": 485, "1e21 per cm³": 116}, "defects_per_cm3_that_lower_it_by": {"a tenth": 1e+18, "half": 1.6e+19}, "with_1e20_defects_per_cm3": {"fall_at_300_K_percent": 81, "added_thermal_resistivity_at_300_K_m_K_per_kW": 1.7, "conductivity_at_300_K_with_part_of_the_scattering_W_per_m_K": {"the change of mass alone": 546, "the change of the bonds alone": 928}, "other_conductivities_W_per_m_K": {"at 200 K": {"pure": 5440, "with_defects": 623}, "at 400 K": {"pure": 1700, "with_defects": 463}, "at 600 K": {"pure": 1060, "with_defects": 425}, "with boundaries that limit free paths to 20 nm, at 300 K": {"pure": 79.3, "with_defects": 63.2}, "with boundaries that limit free paths to 100 nm, at 300 K": {"pure": 323, "with_defects": 168}, "with boundaries that limit free paths to 1000 nm, at 300 K": {"pure": 1300, "with_defects": 304}}, "below_which_half_of_the_heat_is_carried_by_relaxation_times_at_300_K": {"frequency_THz": {"pure": 14}, "free_path_nm": {"pure": 580}}, "mean_scattering_rates_of_phonons_at_300_K_per_ns": {"4 THz": {"by_the_defects": 8.4, "by_their_mass_alone": 5.7, "by_their_bonds_alone": 0.2, "in_the_pure_crystal": 3.3}, "6 THz": {"by_the_defects": 630, "by_their_mass_alone": 96, "by_their_bonds_alone": 1.1, "in_the_pure_crystal": 6.9}, "8 THz": {"by_the_defects": 210, "by_their_mass_alone": 960, "by_their_bonds_alone": 3.8, "in_the_pure_crystal": 11}, "12 THz": {"by_the_defects": 69, "by_their_mass_alone": 110, "by_their_bonds_alone": 33, "in_the_pure_crystal": 17}, "16 THz": {"by_the_defects": 110, "by_their_mass_alone": 62, "by_their_bonds_alone": 180, "in_the_pure_crystal": 19}, "24 THz": {"by_the_defects": 110, "by_their_mass_alone": 75, "by_their_bonds_alone": 100, "in_the_pure_crystal": 38}}}, "lowest_resonance": {"frequency_THz": 6.5}, "the_guest's_neighbours": [{"to": "4 C", "distance_Å": 1.86, "stretching_constant_eV_per_Å2": 34.8}], "C's_neighbours_in_the_pure_crystal": [{"to": "4 C", "distance_Å": 1.53, "stretching_constant_eV_per_Å2": 15.6}], "principal_stiffnesses_against_moving_that_atom_alone_eV_per_Å2": {"Sn": [55.1, 55.1, 55.1], "C in the pure crystal": [48.9, 48.9, 48.9]}}, "PBEsol": {"mean_conductivity_at_300_K_W_per_m_K": {"pure": 2220, "1e17 per cm³": 2190, "1e18 per cm³": 2020, "1e19 per cm³": 1370, "1e20 per cm³": 453, "1e21 per cm³": 108}, "defects_per_cm3_that_lower_it_by": {"a tenth": 1.1e+18, "half": 1.8e+19}, "with_1e20_defects_per_cm3": {"fall_at_300_K_percent": 80, "added_thermal_resistivity_at_300_K_m_K_per_kW": 1.8, "conductivity_at_300_K_with_part_of_the_scattering_W_per_m_K": {"the change of mass alone": 513, "the change of the bonds alone": 836}, "other_conductivities_W_per_m_K": {"at 200 K": {"pure": 4770, "with_defects": 581}, "at 400 K": {"pure": 1510, "with_defects": 431}, "at 600 K": {"pure": 934, "with_defects": 390}, "with boundaries that limit free paths to 20 nm, at 300 K": {"pure": 79.5, "with_defects": 63.3}, "with boundaries that limit free paths to 100 nm, at 300 K": {"pure": 319, "with_defects": 167}, "with boundaries that limit free paths to 1000 nm, at 300 K": {"pure": 1210, "with_defects": 296}}, "below_which_half_of_the_heat_is_carried_by_relaxation_times_at_300_K": {"frequency_THz": {"pure": 14}, "free_path_nm": {"pure": 490}}, "mean_scattering_rates_of_phonons_at_300_K_per_ns": {"4 THz": {"by_the_defects": 10, "by_their_mass_alone": 6.7, "by_their_bonds_alone": 0.21, "in_the_pure_crystal": 4.1}, "6 THz": {"by_the_defects": 860, "by_their_mass_alone": 130, "by_their_bonds_alone": 1.1, "in_the_pure_crystal": 8.2}, "8 THz": {"by_the_defects": 170, "by_their_mass_alone": 820, "by_their_bonds_alone": 4.2, "in_the_pure_crystal": 13}, "12 THz": {"by_the_defects": 68, "by_their_mass_alone": 98, "by_their_bonds_alone": 40, "in_the_pure_crystal": 19}, "16 THz": {"by_the_defects": 120, "by_their_mass_alone": 59, "by_their_bonds_alone": 180, "in_the_pure_crystal": 22}, "24 THz": {"by_the_defects": 110, "by_their_mass_alone": 80, "by_their_bonds_alone": 88, "in_the_pure_crystal": 42}}}, "lowest_resonance": {"frequency_THz": 6.3}, "the_guest's_neighbours": [{"to": "4 C", "distance_Å": 1.87, "stretching_constant_eV_per_Å2": 32.6}], "C's_neighbours_in_the_pure_crystal": [{"to": "4 C", "distance_Å": 1.54, "stretching_constant_eV_per_Å2": 14.2}], "principal_stiffnesses_against_moving_that_atom_alone_eV_per_Å2": {"Sn": [51.9, 51.9, 51.9], "C in the pure crystal": [45.1, 45.1, 45.1]}}}, "agreement": "At 300 K, 1e20 of these defects per cm³ lower the mean conductivity by 80% in r²SCAN, 81% in HSE06 and 80% in PBEsol. So the methods agree closely on the added resistivity, whose largest value is 1.08 times the smallest. Beside that of the C that it replaces, the guest's mean stiffness is 16% higher in r²SCAN, 13% higher in HSE06 and 15% higher in PBEsol. In every method the change of mass alone scatters more than that of the bonds. The lowest resonance is at 6.5 THz in r²SCAN, 6.5 THz in HSE06 and 6.3 THz in PBEsol.", "structure": {"host": {"cell_in_Å": {"r²SCAN": {"a": 3.561}, "HSE06": {"a": 3.543}, "PBEsol": {"a": 3.555}}, "sites_in_r²SCAN": [["C", "8a", 0.125, 0.125, 0.125]], "origin_choice": 2, "starting_structure": "a measured one from the Crystallography Open Database"}, "the_guest's_place_in_r²SCAN_as_fractions_of_the_cell": [0.125, 0.125, 0.125], "nearby_atoms_in_r²SCAN_in_Å_from_the_guest_with_x_along_a_and_y_in_the_plane_of_a_and_b": [["Sn", 0.0, 0.0, 0.0], ["C", 1.09, -1.09, 1.09], ["C", 1.09, 1.09, -1.09], ["C", -1.09, 1.09, 1.09], ["C", -1.09, -1.09, -1.09], ["C", -0.03, 1.84, 1.84], ["C", -0.03, -1.84, -1.84], ["C", -1.84, -1.84, -0.03], ["C", -1.84, 0.03, 1.84], ["C", 1.84, 1.84, -0.03], ["C", 1.84, 0.03, -1.84], ["C", 0.03, 1.84, -1.84], ["C", -1.84, -0.03, -1.84], ["C", -1.84, 1.84, 0.03], ["C", 0.03, -1.84, 1.84], ["C", 1.84, -1.84, 0.03], ["C", 1.84, -0.03, 1.84]]}, "notes": {"on all the methods": ["These values are for this defect alone, spread at random, with no clusters or precipitates. The higher concentrations may be far more than the crystal can dissolve.", "Spin–orbit coupling is left out.", "In r²SCAN, the added resistivity at 1e20 per cm³ changes by 1.2% without the finest mesh of wavevectors, by relaxation times, and by 0.15% if the second neighbours' own force constants come from the strain alone.", "In the small supercell, one k-point leaves a force of up to 0.16 eV/Å in r²SCAN on the structure that was relaxed with several. So the defect feels its periodic images strongly there, and the other methods' differences from r²SCAN are less sure.", "The pure crystal's own force constants and scattering rates were calculated once beforehand, in 65 core-hours, which the runs below leave out."]}, "run_times": ["r²SCAN relaxation in VASP (64 atoms): 138 s on 32 vCPUs (AMD EPYC).", "r²SCAN relaxation in VASP, 2 runs (64 to 216 atoms): 26 to 539 s each on 16 vCPUs (AMD EPYC, Intel Xeon).", "r²SCAN force constants in VASP, 2 runs (64 to 216 atoms): 277 to 1,716 s each on 16 vCPUs (AMD EPYC, Intel Xeon).", "the change in the force constants, and the supercell's stability, 4 runs: 2 s each on 4 vCPUs (AMD EPYC, Intel Xeon).", "the T-matrix, and the Boltzmann equation in phono3py, 3 runs: 417 to 486 s each on 16 vCPUs (AMD EPYC).", "the scattering's phase shifts, for any resonances, 3 runs: 93 to 103 s each on 16 vCPUs (Intel Xeon).", "HSE06 relaxation in VASP (64 atoms): 110 s on 16 vCPUs (Intel Xeon).", "HSE06 force constants in VASP (64 atoms): 722 s on 16 vCPUs (AMD EPYC).", "PBEsol relaxation in VASP (64 atoms): 31 s on 16 vCPUs (Intel Xeon).", "PBEsol force constants in VASP (64 atoms): 120 s on 16 vCPUs (AMD EPYC)."]}